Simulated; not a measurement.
{"formula": "Na2Ta4O11", "space_group": "R-3c", "property": "surface energy and band edges", "of": {"face": "(1 1 -2 0)", "termination": "2 O (out of TaO2), with half a plane of O at 0.84 Å, 2 Ta at 1.21 Å, 2 O at 1.38 Å, Ta (out of TaO2) at 1.49 Å and 2 O at 1.67 Å beneath it as cut"}, "method": {"name": "r²SCAN on a slab, with HSE06 for the band edges that are marked so", "program": "dft", "known_error": "In our tests on ten faces, ionisation energies were on average 0.4 eV off in HSE06 and 0.8 in r²SCAN, and up to 1.1 and 1.7 too low (MgO), and seven faces' affinities 0.3 and 0.4 eV off on average, and up to 0.9 and 1.2; the surface energy is untested."}, "notes": ["The band edges are the crystal's own, and leave out the face's states in the gap.", "The cut isn't flat, but goes round some atoms.", "The cut breaks 10.6 Ta–O (1.98 to 2.41 Å) and 6.1 Na–O (2.45 to 2.72 Å) bonds per nm², for the two new faces together.", "The slab is bare and stoichiometric. A learned potential (PET-OMat) chose its cut and starting positions, from which r²SCAN relaxed it, with its middle held. A reconstruction may have been missed.", "The remaining notes are on the crystal's structure and ground state.", "In a wide-gap oxide of Ti, V, Nb, Ta, Mo or W, the gap in r²SCAN is typically 0 to 15% below the measured edge of absorption, by our tests.", "With spin–orbit coupling a gap in r²SCAN is usually too narrow, so it needn't be nearer the real one than the gap without."], "caution": "Some of these results are doubtful; see the notes after them.", "values": {"surface_energy_J_per_m2": 1.03, "ionisation_energy_eV": 7.68, "electron_affinity_eV": 3.67, "ionisation_energy_hse06_eV": 8.45, "electron_affinity_hse06_eV": 3.4, "gap_at_face_eV": 3.29, "filled_surface_states_above_valence_top_eV": 0.71, "tensile_surface_stress_averaged_over_directions_N_per_m": 4.8, "outer_atoms_move_out_from_slab_middle_A": {"O": -0.03}}, "structure": {"cell": {"a": 6.212, "c": 36.685}, "sites": [["Na", "12c", 0, 0, 0.1655], ["Ta", "6b", 0, 0, 0], ["Ta", "18e", 0.3633, 0, 0.25], ["O", "12c", 0, 0, 0.0939], ["O", "18e", 0.752, 0, 0.25], ["O", "36f", 0.0319, 0.2775, 0.5307]], "relaxed_in": "r²SCAN", "starting_structure": "a measured one from the Crystallography Open Database", "slab": {"atoms": 204, "thickness_A": 18.6, "surface_cell": {"a": 10.76, "b": 12.74, "gamma": 73.7}}}, "ground_state": {"method": "r²SCAN", "program": "dft", "energy_above_hull_meV_per_atom": 0, "magnetic_order": "none"}, "notes_on_the_results": {"notes": ["The surface energy isn't converged with thickness: a thinner slab gives 1.11 J/m².", "The values leave out spin–orbit coupling, which takes the crystal's gap from 4.01 to 3.88 eV, and can move both band edges.", "The remaining notes are on the crystal's structure and ground state.", "The ground state's band edges weren't searched for again with spin–orbit coupling, so its gap with that may be too wide."]}, "run_times": {"this_property": ["The learned potential PET-OMat, first guess at the structure, which DFT may not use (34 atoms): 9 s on 4 vCPUs (Intel Xeon).", "The learned potential PET-OMat, screening and relaxations of candidate slabs, 5 runs: from 2.6 min (at most 128 atoms, 1 face) to 11 min (at most 128 atoms, 7 faces) on 16 vCPUs (AMD EPYC), summing to 31 min.", "r²SCAN relaxation in a fixed cell, 6 runs (cell with vacuum): from 33 s (68 atoms, 6 k-points, 7 steps) to 4.0 min (170 atoms, 6 k-points, 10 steps) on 16 vCPUs, summing to 9.6 min.", "r²SCAN single point, 17 runs: from 16 s (136 atoms, 2 k-points, cell with vacuum) to 4.8 min (170 atoms, 8 k-points, cell with vacuum) on 16 vCPUs, summing to 22 min.", "r²SCAN single point, 4 runs (34 atoms): from 26 s (32 k-points) to 1.8 min (48 k-points) on 4 vCPUs (Intel Xeon), summing to 4.2 min.", "r²SCAN single point with band energies, 3 runs (cell with vacuum): from 80 s (102 atoms, 8 k-points, bands at 17 k-points) to 3.0 min (170 atoms, 8 k-points, bands at 14 k-points) on 16 vCPUs (AMD EPYC), summing to 6.9 min.", "r²SCAN single point with band energies, 2 runs (34 atoms, bands at 1 k-point): 8 s (16 k-points) and 21 s (25 k-points) on 4 vCPUs (Intel Xeon).", "HSE06 single point, 4 runs: from 16 s (34 atoms, 16 k-points) to 2.8 min (68 atoms, 2 k-points, cell with vacuum) on 16 vCPUs, summing to 6.0 min.", "Together these used 21 vCPU-hours.", "These runs were for 5 cuts of its faces together."]}}